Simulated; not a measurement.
{"formula": "C12H8MnN4S2", "space_group": "C2/c", "property": "refractive index and optical absorption", "method": {"name": "r²SCAN+rVV10 by independent particles, moved to HSE06's gap, without excitons, local fields, phonons or spin–orbit coupling", "program": "dft", "known_error": "We have no test on magnets, and in our tests on 54 other crystals with direct gaps over 1.2 eV, it missed the refractive index measured below the gap by 3% on average."}, "notes": ["In a magnet one shift for all transitions is crude, and those within an ion's own shell, which colour many such crystals, are missing. Local fields would lower the index and the absorption most for light polarised perpendicular to its chains.", "The onsets share the error of HSE06's gap. In our tests on eight chalcogenides of divalent manganese, HSE06 missed the measured gap by 0.3 eV on average, and was about 1 eV too narrow in the one oxide.", "Coordinates of k are in the reciprocal axes of the conventional cell.", "The remaining notes are on the crystal's structure and ground state.", "Without a U, the gap in r²SCAN+rVV10 of a compound with moments on an open d shell can be several times too narrow.", "r²SCAN+rVV10 can choose the wrong magnetic order, or give one to a crystal that really has none."], "values": {"refractive_index_at_long_wavelengths": 1.87, "electronic_permittivity": 3.5, "refractive_index_at_589_nm": 1.93, "refractive_index_at_589_nm_by_polarisation": {"at 42° from c": 1.7, "along b": 1.95, "at 41° from a": 2.11}, "birefringence_at_long_wavelengths": 0.362, "birefringence_at_589_nm": 0.402, "abbe_number": 20, "onset_of_direct_absorption_at_1_per_μm_eV": 3.22, "onset_above_band_gap_eV": 0.16, "onset_of_direct_absorption_at_10_per_μm_eV": 4.6, "direct_absorption_at_589_nm_per_μm": 0, "efficiency_of_an_ideal_solar_cell_0.5_μm_thick_by_direct_absorption_percent": 2.0}, "structure": {"cell": {"a": 7.519, "b": 15.917, "c": 10.505, "beta": 91.04}, "sites": [["Mn", "4e", 0, 0.0904, 0.25], ["C", "8f", 0.0844, 0.2316, 0.889], ["C", "8f", 0.0877, 0.2792, 0.2198], ["C", "8f", 0.1592, 0.1531, 0.8697], ["C", "8f", 0.1749, 0.3527, 0.1849], ["C", "8f", 0.1801, 0.3019, 0.8536], ["C", "8f", 0.2001, 0.0302, 0.551], ["N", "8f", 0.1492, 0.0143, 0.1321], ["N", "8f", 0.1602, 0.2031, 0.1995], ["H", "8f", 0.0454, 0.2384, 0.569], ["H", "8f", 0.0895, 0.0966, 0.8963], ["H", "8f", 0.1155, 0.4138, 0.1993], ["H", "8f", 0.1289, 0.3648, 0.868], ["S", "8f", 0.2345, 0.4072, 0.5607]], "relaxed_in": "r²SCAN+rVV10", "starting_structure": "a measured one from the Crystallography Open Database"}, "ground_state": {"method": "r²SCAN+rVV10", "program": "dft", "energy_above_hull_meV_per_atom": 216, "magnetic_order": "antiferromagnetic"}, "notes_on_the_results": {"notes": ["Every transition is moved up by 1.54 eV, which makes the least direct gap 3.07 eV, as in HSE06. That is also its band gap, to within 0.02 eV.", "The transition across r²SCAN+rVV10's least direct gap, at the zone-boundary point k = (0.5, 0.5, −0.5), is forbidden or nearly so: its Kane energy 2|p|²/m is under 0.01 eV. The first transition at that point whose mean Kane energy is 1 eV or more lies 1.56 eV higher.", "Some polarisation reaches 1 per μm at 3.08 eV, and at 3.92 eV all of them do, a spread of 0.85 eV. The first polarisation lies along c and the last along a, 89° apart. In between, the strongest absorption falls back to 0.32 per μm, at 3.58 eV.", "Up to 10 eV, the mean ε₂, smoothed, has peaks of 3.4 at 4.8 eV, 3.0 at 5.4 eV, 3.5 at 6.4 eV and 5.7 at 7.2 eV.", "Sunlight (AM1.5G) offers 1.6 mA/cm² above the band gap of 3.06 eV, of which a film 500 nm thick on a mirror, with no reflection at its front, absorbs 0.8. With only the radiative loss of a perfect absorber with that gap, a film's efficiency would be 2.0%."]}, "run_times": {"this_property": ["HSE06 single point with band energies (54 atoms, 12 k-points, bands at 5 k-points, spin-polarised): 3.7 min on 16 vCPUs (AMD EPYC).", "r²SCAN+rVV10 single point with independent-particle optics, 2 runs (54 atoms, 60 k-points, spin-polarised): 2.6 min (1 k-point for the optics, 83 empty bands) and 42 min (153 empty bands) on 16 vCPUs (AMD EPYC).", "Together these used 13 vCPU-hours."]}}